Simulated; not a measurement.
{"formula": "CoSe2", "space_group": "P-3m1", "property": "plasma frequency and Fermi velocity", "method": {"name": "r²SCAN+rVV10", "program": "The DFT code and BoltzTraP2 26.3.1", "known_error": "In our tests on 28 metals, its plasma frequencies missed the measured ones by 13% in the median and were mostly too high, most of all in the magnets Fe and FeSn, at 1.7 and 2.6 times the measured."}, "notes": ["BoltzTraP2 interpolated the bands from 423 irreducible k-points. The sums over the Fermi surface are at 300 K, without spin–orbit coupling. The plasma frequency is Drude's, unscreened. All electrons are taken to have one mean free path λ, which isn't calculated. Correlations that make electrons heavier are left out."], "caution": "The crystal's structure or ground state is in some doubt; see the notes after the results.", "values": {"plasma_frequency_eV": 4.37, "rms_fermi_velocity_1e5_m_per_s": 4.88, "resistivity_times_mean_free_path_1e-16_ohm_m2": 13.1, "lowest_plasma_frequency_eV": 3.2, "highest_plasma_frequency_eV": 4.85, "resistivity_times_mean_free_path_along_best_axis_1e-16_ohm_m2": 10.6, "resistivity_times_mean_free_path_along_worst_axis_1e-16_ohm_m2": 25.1}, "structure": {"cell": {"a": 3.449, "c": 5.168}, "sites": [["Co", "1a", 0, 0, 0], ["Se", "2d", "1/3", "2/3", 0.2429]], "relaxed_in": "r²SCAN+rVV10", "starting_structure": "a calculated one from the Alexandria database"}, "ground_state": {"method": "r²SCAN+rVV10", "program": "dft", "energy_above_hull_meV_per_atom": 55, "magnetic_order": "none"}, "notes_on_the_results": {"notes": ["The plasma frequency is 4.85 eV in the ab plane and 3.20 along c, with a root mean square of 4.37. On their own k-mesh, these sums have 0.54 states per eV and atom at the Fermi level.", "The resistivity times λ is 10.6 × 10⁻¹⁶ Ω m² in the ab plane and 25.1 along c, with a harmonic mean of 13.1.", "The remaining notes are on the crystal's structure and ground state.", "The crystal lies 55 meV per atom above another structure of this formula, one from the Materials Project in space group Pnnm."]}, "run_times": {"this_property": ["r²SCAN+rVV10 single point with band energies, 3 runs (3 atoms, 972 k-points): from 11 s (bands at 173 k-points) to 15 s (bands at 423 k-points) on 4 vCPUs (Intel Xeon), summing to 39 s.", "BoltzTraP2, band interpolation and Boltzmann transport, 2 runs (3 atoms, 3 bands): 5 s (173 irreducible k-points) and 6 s (423 irreducible k-points) on 4 vCPUs (Intel Xeon).", "Together these used 3.3 vCPU-minutes."]}}